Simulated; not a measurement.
{"series": "Exchange of F in MoOF3 with a co-reactant, in the gas", "what_changes": "the co-reactant", "about": "These values are gathered from the members' own records, and the series may have further members that aren't given here. A pair of members is compared in the methods that have both. The methods disagree on it if two put it in opposite orders, each by more than any stated margin, and it's otherwise too close to tell if one is within that margin. Signs are counted likewise. A percentage is null where the mean size is within the margin. Agreement between methods doesn't show that they're right.", "quantities": [{"quantity": "the reaction's enthalpy at 298 K, in kJ/mol", "methods_and_checks": ["Single points, in Gaussian bases, on PBE0-D3(BJ) structures, with shared vibrational and spin–orbit terms. CCSD(T) is in a triple-zeta basis, with MP2's correction to quadruple zeta. A member may never have been made. The check that follows covers only the members that are marked as within it. On 30 measured exchange enthalpies (nearly all the mean, per ligand, of replacing all of a centre's halides, methyls or hydrides with HF or water), ωB97M-V is off by a mean of 5 kJ/mol (11%), and passes the marks that were set beforehand."], "members": [{"member": "H2, which leaves H on the centre and gives H–F", "ωB97M-V": 65.4, "PBE0-D3(BJ)": 61.9, "r²SCAN-D4": 82.5, "ωB97M(2)": 68.5, "CCSD(T)": 53.8}, {"member": "SiH4, which leaves H on the centre and gives SiH3–F", "ωB97M-V": -44.7, "PBE0-D3(BJ)": -38.2, "r²SCAN-D4": -31.7, "ωB97M(2)": -40.9, "CCSD(T)": -57.8}, {"member": "NH3, which leaves NH2 on the centre and gives H–F", "ωB97M-V": 29.6, "PBE0-D3(BJ)": 21.4, "r²SCAN-D4": 29.7, "ωB97M(2)": 28.4, "CCSD(T)": 16.7}], "agreement": {"margin": 4.0, "all methods": {"on_each_member's_sign": {"agree": 3, "disagree": 0}, "on_each_pair's_order": {"agree": 3, "disagree": 0}}, "PBE0-D3(BJ) against ωB97M-V": {"on_each_member's_sign": {"agree": 3, "disagree": 0}, "on_each_pair's_order": {"agree": 3, "disagree": 0}, "mean_difference": -1.73, "mean_absolute_difference_as_percent_of_the_mean_size": 13.0, "mean_absolute_difference_in_changes_between_members_as_percent_of_their_mean_size": 13.4}, "r²SCAN-D4 against ωB97M-V": {"on_each_member's_sign": {"agree": 3, "disagree": 0}, "on_each_pair's_order": {"agree": 3, "disagree": 0}, "mean_difference": 10.1, "mean_absolute_difference_as_percent_of_the_mean_size": 21.6, "mean_absolute_difference_in_changes_between_members_as_percent_of_their_mean_size": 15.4}, "ωB97M(2) against ωB97M-V": {"on_each_member's_sign": {"agree": 3, "disagree": 0}, "on_each_pair's_order": {"agree": 3, "disagree": 0}, "mean_difference": 1.9, "mean_absolute_difference_as_percent_of_the_mean_size": 5.8, "mean_absolute_difference_in_changes_between_members_as_percent_of_their_mean_size": 4.5}, "CCSD(T) against ωB97M-V": {"on_each_member's_sign": {"agree": 3, "disagree": 0}, "on_each_pair's_order": {"agree": 3, "disagree": 0}, "mean_difference": -12.5, "mean_absolute_difference_as_percent_of_the_mean_size": 26.9, "mean_absolute_difference_in_changes_between_members_as_percent_of_their_mean_size": 1.4}}}, {"quantity": "the saddle point's enthalpy over the separate reactants at 298 K, in kJ/mol", "methods_and_checks": ["Single points, in Gaussian bases, on PBE0-D3(BJ) structures, with shared vibrational and spin–orbit terms. CCSD(T) is in a triple-zeta basis, with MP2's correction to quadruple zeta. A member may never have been made. The check that follows covers only the members that are marked as within it. A check on 9 measured activation energies (of β-hydride elimination from alkyls of B, Al and Ga, and of the decay of SiH4, Si2H6 and GeH4) missed its marks, as only 5 gave a saddle in PBE0. With ωB97M-V added for such saddles, 9 of the same cases give one, and ωB97M-V is off by a mean of 10 kJ/mol (6.3%), and most on Si2H6, whose saddle lies under its products. Its changes between like molecules are 83% off, and too few are clear for a verdict. Any complex of the two reactants isn't calculated here. Where a Lewis acid meets a base such as NH3 or H2O, the barrier from their complex can be higher by 100 kJ/mol or more."], "members": [{"member": "H2, which leaves H on the centre and gives H–F", "ωB97M-V": 92.6, "PBE0-D3(BJ)": 82.2, "r²SCAN-D4": 84.2, "ωB97M(2)": 93.1, "CCSD(T)": 91.3}, {"member": "SiH4, which leaves H on the centre and gives SiH3–F", "ωB97M-V": 15.7, "PBE0-D3(BJ)": 13.1, "r²SCAN-D4": 13.0, "ωB97M(2)": 17.1, "CCSD(T)": 11.8}, {"member": "NH3, which leaves NH2 on the centre and gives H–F", "note": "In enthalpy the saddle lies below the separate products, so parting those takes more than this barrier.", "ωB97M-V": 17.5, "PBE0-D3(BJ)": 9.4, "r²SCAN-D4": 14.7, "ωB97M(2)": 17.4, "CCSD(T)": 8.9}], "agreement": {"margin": 4.0, "all methods": {"on_each_member's_sign": {"agree": 3, "disagree": 0}, "on_each_pair's_order": {"agree": 2, "disagree": 0, "too_close_to_tell": 1}}, "PBE0-D3(BJ) against ωB97M-V": {"on_each_member's_sign": {"agree": 3, "disagree": 0}, "on_each_pair's_order": {"agree": 2, "disagree": 0, "too_close_to_tell": 1}, "mean_difference": -7.03, "mean_absolute_difference_as_percent_of_the_mean_size": 16.8, "mean_absolute_difference_in_changes_between_members_as_percent_of_their_mean_size": 10.1}, "r²SCAN-D4 against ωB97M-V": {"on_each_member's_sign": {"agree": 3, "disagree": 0}, "on_each_pair's_order": {"agree": 2, "disagree": 0, "too_close_to_tell": 1}, "mean_difference": -4.63, "mean_absolute_difference_as_percent_of_the_mean_size": 11.0, "mean_absolute_difference_in_changes_between_members_as_percent_of_their_mean_size": 7.4}, "ωB97M(2) against ωB97M-V": {"on_each_member's_sign": {"agree": 3, "disagree": 0}, "on_each_pair's_order": {"agree": 2, "disagree": 0, "too_close_to_tell": 1}, "mean_difference": 0.6, "mean_absolute_difference_as_percent_of_the_mean_size": 1.6, "mean_absolute_difference_in_changes_between_members_as_percent_of_their_mean_size": 2.0}, "CCSD(T) against ωB97M-V": {"on_each_member's_sign": {"agree": 3, "disagree": 0}, "on_each_pair's_order": {"agree": 2, "disagree": 0, "too_close_to_tell": 1}, "mean_difference": -4.6, "mean_absolute_difference_as_percent_of_the_mean_size": 11.0, "mean_absolute_difference_in_changes_between_members_as_percent_of_their_mean_size": 9.5}}}]}